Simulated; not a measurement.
{"series": "Core levels after adsorption of SiH2(NEt2)2 on monoclinic ZrO₂(-111)", "what_changes": "how the surface is ended", "about": "These values are gathered from the members' own records, and the series may have further members that aren't given here. A pair of members is compared in the methods that have both. The methods disagree on it if two put it in opposite orders, each by more than any stated margin, and it's otherwise too close to tell if one is within that margin. Signs are counted likewise. A percentage is null where the mean size is within the margin. Agreement between methods doesn't show that they're right.", "quantities": [{"quantity": "Si 2p3/2 binding energy from the clean face's vacuum level, in eV", "methods_and_checks": ["Plane-wave PAW DFT in VASP 6.6.1, as the difference of total energies with and without a core hole, corrected on a surface for the hole's periodic images. Each functional takes the same structure, which r²SCAN+rVV10 in our DFT code relaxed, mostly from a learned potential's proposal. Each element's binding energies are tied to one measured line, so the functionals' agreement on their size shows little, and it's their changes between members that test them. The runs have a frozen core, and on our test molecules r²SCAN's 2p shifts of Al, Si, P and S were on average 6 to 7% larger than all-electron PySCF's, by up to 0.6 eV, and some metals' were off by as large a share or more. A small shift whose initial- and final-state parts nearly cancel can be off by a larger one. A member with unlike atoms of an element gives the sort that its note names. Unless the quantity names an element, that atom can be of another element from one member to the next, as the one that binds comes first. Outside metals each face has its own zero, its vacuum level, so a change of binding energy between faces includes that of their potentials, and spectra wouldn't show it as it stands. Members can differ in their site and coverage, and their own records have the known errors."], "members": [{"member": "bare monoclinic ZrO₂(-111)", "note": "2p3/2 of Si in SiH2(NEt2)2, bonded to 2 H and 2 N, and to O of the surface; its sort is unchecked against measurements", "r²SCAN": 106.03, "HSE06": 106.15, "PBEsol": 105.92}, {"member": "hydroxylated monoclinic ZrO₂(-111), with 4.5 bridging OH per nm²", "note": "2p3/2 of Si in SiH2(NEt2)2, bonded to 2 H and 2 N, and to O of the surface; its sort is unchecked against measurements", "r²SCAN": 105.72, "HSE06": 105.82, "PBEsol": 105.62}], "agreement": {"margin": 0.1, "all methods": {"on_each_member's_sign": {"agree": 2, "disagree": 0}, "on_each_pair's_order": {"agree": 1, "disagree": 0}}, "HSE06 against r²SCAN": {"on_each_member's_sign": {"agree": 2, "disagree": 0}, "on_each_pair's_order": {"agree": 1, "disagree": 0}, "mean_difference": 0.11, "mean_absolute_difference_as_percent_of_the_mean_size": 0.1, "mean_absolute_difference_in_changes_between_members_as_percent_of_their_mean_size": 6.5}, "PBEsol against r²SCAN": {"on_each_member's_sign": {"agree": 2, "disagree": 0}, "on_each_pair's_order": {"agree": 1, "disagree": 0}, "mean_difference": -0.105, "mean_absolute_difference_as_percent_of_the_mean_size": 0.1, "mean_absolute_difference_in_changes_between_members_as_percent_of_their_mean_size": 3.2}}}, {"quantity": "shift from free SiH2(NEt2)2's Si bonded to 2 H and 2 N, in eV", "methods_and_checks": ["Plane-wave PAW DFT in VASP 6.6.1, as the difference of total energies with and without a core hole, corrected on a surface for the hole's periodic images. Each functional takes the same structure, which r²SCAN+rVV10 in our DFT code relaxed, mostly from a learned potential's proposal. Each element's binding energies are tied to one measured line, so the functionals' agreement on their size shows little, and it's their changes between members that test them. The runs have a frozen core, and on our test molecules r²SCAN's 2p shifts of Al, Si, P and S were on average 6 to 7% larger than all-electron PySCF's, by up to 0.6 eV, and some metals' were off by as large a share or more. A small shift whose initial- and final-state parts nearly cancel can be off by a larger one. A member with unlike atoms of an element gives the sort that its note names. Unless the quantity names an element, that atom can be of another element from one member to the next, as the one that binds comes first. Outside metals each face has its own zero, its vacuum level, so a change of binding energy between faces includes that of their potentials, and spectra wouldn't show it as it stands. Members can differ in their site and coverage, and their own records have the known errors."], "members": [{"member": "bare monoclinic ZrO₂(-111)", "note": "2p3/2 of Si in SiH2(NEt2)2, bonded to 2 H and 2 N, and to O of the surface; counted from free SiH2(NEt2)2's Si bonded to 2 H and 2 N; its sort is unchecked against measurements", "r²SCAN": -0.09, "HSE06": -0.01, "PBEsol": -0.14}, {"member": "hydroxylated monoclinic ZrO₂(-111), with 4.5 bridging OH per nm²", "note": "2p3/2 of Si in SiH2(NEt2)2, bonded to 2 H and 2 N, and to O of the surface; counted from free SiH2(NEt2)2's Si bonded to 2 H and 2 N; its sort is unchecked against measurements", "r²SCAN": -0.4, "HSE06": -0.34, "PBEsol": -0.44}], "agreement": {"margin": 0.1, "all methods": {"on_each_member's_sign": {"agree": 1, "disagree": 0, "too_close_to_tell": 1}, "on_each_pair's_order": {"agree": 1, "disagree": 0}}, "HSE06 against r²SCAN": {"on_each_member's_sign": {"agree": 1, "disagree": 0, "too_close_to_tell": 1}, "on_each_pair's_order": {"agree": 1, "disagree": 0}, "mean_difference": 0.07, "mean_absolute_difference_as_percent_of_the_mean_size": 28.6, "mean_absolute_difference_in_changes_between_members_as_percent_of_their_mean_size": 6.5}, "PBEsol against r²SCAN": {"on_each_member's_sign": {"agree": 1, "disagree": 0, "too_close_to_tell": 1}, "on_each_pair's_order": {"agree": 1, "disagree": 0}, "mean_difference": -0.045, "mean_absolute_difference_as_percent_of_the_mean_size": 18.4, "mean_absolute_difference_in_changes_between_members_as_percent_of_their_mean_size": 3.2}}}, {"quantity": "N 1s binding energy from the clean face's vacuum level, in eV", "methods_and_checks": ["Plane-wave PAW DFT in VASP 6.6.1, as the difference of total energies with and without a core hole, corrected on a surface for the hole's periodic images. Each functional takes the same structure, which r²SCAN+rVV10 in our DFT code relaxed, mostly from a learned potential's proposal. Each element's binding energies are tied to one measured line, so the functionals' agreement on their size shows little, and it's their changes between members that test them. The runs have a frozen core, and on our test molecules r²SCAN's 2p shifts of Al, Si, P and S were on average 6 to 7% larger than all-electron PySCF's, by up to 0.6 eV, and some metals' were off by as large a share or more. A small shift whose initial- and final-state parts nearly cancel can be off by a larger one. A member with unlike atoms of an element gives the sort that its note names. Unless the quantity names an element, that atom can be of another element from one member to the next, as the one that binds comes first. Outside metals each face has its own zero, its vacuum level, so a change of binding energy between faces includes that of their potentials, and spectra wouldn't show it as it stands. Members can differ in their site and coverage, and their own records have the known errors."], "members": [{"member": "bare monoclinic ZrO₂(-111)", "note": "1s of N in SiH2(NEt2)2, bonded to 2 C and Si, and to Zr of the surface; its sort is unchecked against measurements", "r²SCAN": 403.56, "HSE06": 403.68, "PBEsol": 403.71}, {"member": "hydroxylated monoclinic ZrO₂(-111), with 4.5 bridging OH per nm²", "note": "1s of N in SiH2(NEt2)2, bonded to 2 C and Si, and to Zr of the surface; its sort is unchecked against measurements", "r²SCAN": 403.09, "HSE06": 403.17, "PBEsol": 403.25}], "agreement": {"margin": 0.1, "all methods": {"on_each_member's_sign": {"agree": 2, "disagree": 0}, "on_each_pair's_order": {"agree": 1, "disagree": 0}}, "HSE06 against r²SCAN": {"on_each_member's_sign": {"agree": 2, "disagree": 0}, "on_each_pair's_order": {"agree": 1, "disagree": 0}, "mean_difference": 0.1, "mean_absolute_difference_as_percent_of_the_mean_size": 0.0, "mean_absolute_difference_in_changes_between_members_as_percent_of_their_mean_size": 8.5}, "PBEsol against r²SCAN": {"on_each_member's_sign": {"agree": 2, "disagree": 0}, "on_each_pair's_order": {"agree": 1, "disagree": 0}, "mean_difference": 0.155, "mean_absolute_difference_as_percent_of_the_mean_size": 0.0, "mean_absolute_difference_in_changes_between_members_as_percent_of_their_mean_size": 2.1}}}, {"quantity": "shift from free SiH2(NEt2)2's N bonded to 2 C and Si, in eV", "methods_and_checks": ["Plane-wave PAW DFT in VASP 6.6.1, as the difference of total energies with and without a core hole, corrected on a surface for the hole's periodic images. Each functional takes the same structure, which r²SCAN+rVV10 in our DFT code relaxed, mostly from a learned potential's proposal. Each element's binding energies are tied to one measured line, so the functionals' agreement on their size shows little, and it's their changes between members that test them. The runs have a frozen core, and on our test molecules r²SCAN's 2p shifts of Al, Si, P and S were on average 6 to 7% larger than all-electron PySCF's, by up to 0.6 eV, and some metals' were off by as large a share or more. A small shift whose initial- and final-state parts nearly cancel can be off by a larger one. A member with unlike atoms of an element gives the sort that its note names. Unless the quantity names an element, that atom can be of another element from one member to the next, as the one that binds comes first. Outside metals each face has its own zero, its vacuum level, so a change of binding energy between faces includes that of their potentials, and spectra wouldn't show it as it stands. Members can differ in their site and coverage, and their own records have the known errors."], "members": [{"member": "bare monoclinic ZrO₂(-111)", "note": "1s of N in SiH2(NEt2)2, bonded to 2 C and Si, and to Zr of the surface; counted from free SiH2(NEt2)2's N bonded to 2 C and Si; its sort is unchecked against measurements", "r²SCAN": 0.01, "HSE06": 0.09, "PBEsol": -0.01}, {"member": "hydroxylated monoclinic ZrO₂(-111), with 4.5 bridging OH per nm²", "note": "1s of N in SiH2(NEt2)2, bonded to 2 C and Si, and to Zr of the surface; counted from free SiH2(NEt2)2's N bonded to 2 C and Si; its sort is unchecked against measurements", "r²SCAN": -0.47, "HSE06": -0.41, "PBEsol": -0.47}], "agreement": {"margin": 0.1, "all methods": {"on_each_member's_sign": {"agree": 1, "disagree": 0, "too_close_to_tell": 1}, "on_each_pair's_order": {"agree": 1, "disagree": 0}}, "HSE06 against r²SCAN": {"on_each_member's_sign": {"agree": 1, "disagree": 0, "too_close_to_tell": 1}, "on_each_pair's_order": {"agree": 1, "disagree": 0}, "mean_difference": 0.07, "mean_absolute_difference_as_percent_of_the_mean_size": 29.2, "mean_absolute_difference_in_changes_between_members_as_percent_of_their_mean_size": 4.2}, "PBEsol against r²SCAN": {"on_each_member's_sign": {"agree": 1, "disagree": 0, "too_close_to_tell": 1}, "on_each_pair's_order": {"agree": 1, "disagree": 0}, "mean_difference": -0.01, "mean_absolute_difference_as_percent_of_the_mean_size": 4.2, "mean_absolute_difference_in_changes_between_members_as_percent_of_their_mean_size": 4.2}}}, {"quantity": "C 1s binding energy from the clean face's vacuum level, in eV", "methods_and_checks": ["Plane-wave PAW DFT in VASP 6.6.1, as the difference of total energies with and without a core hole, corrected on a surface for the hole's periodic images. Each functional takes the same structure, which r²SCAN+rVV10 in our DFT code relaxed, mostly from a learned potential's proposal. Each element's binding energies are tied to one measured line, so the functionals' agreement on their size shows little, and it's their changes between members that test them. The runs have a frozen core, and on our test molecules r²SCAN's 2p shifts of Al, Si, P and S were on average 6 to 7% larger than all-electron PySCF's, by up to 0.6 eV, and some metals' were off by as large a share or more. A small shift whose initial- and final-state parts nearly cancel can be off by a larger one. A member with unlike atoms of an element gives the sort that its note names. Unless the quantity names an element, that atom can be of another element from one member to the next, as the one that binds comes first. Outside metals each face has its own zero, its vacuum level, so a change of binding energy between faces includes that of their potentials, and spectra wouldn't show it as it stands. Members can differ in their site and coverage, and their own records have the known errors."], "members": [{"member": "bare monoclinic ZrO₂(-111)", "note": "1s of C in SiH2(NEt2)2, bonded to 2 H, N and C; its sort is unchecked against measurements", "r²SCAN": 290.54, "HSE06": 290.6, "PBEsol": 290.55}, {"member": "hydroxylated monoclinic ZrO₂(-111), with 4.5 bridging OH per nm²", "note": "1s of C in SiH2(NEt2)2, bonded to 2 H, N and C; its sort is unchecked against measurements", "r²SCAN": 289.93, "HSE06": 289.98, "PBEsol": 289.95}], "agreement": {"margin": 0.1, "all methods": {"on_each_member's_sign": {"agree": 2, "disagree": 0}, "on_each_pair's_order": {"agree": 1, "disagree": 0}}, "HSE06 against r²SCAN": {"on_each_member's_sign": {"agree": 2, "disagree": 0}, "on_each_pair's_order": {"agree": 1, "disagree": 0}, "mean_difference": 0.055, "mean_absolute_difference_as_percent_of_the_mean_size": 0.0, "mean_absolute_difference_in_changes_between_members_as_percent_of_their_mean_size": 1.6}, "PBEsol against r²SCAN": {"on_each_member's_sign": {"agree": 2, "disagree": 0}, "on_each_pair's_order": {"agree": 1, "disagree": 0}, "mean_difference": 0.015, "mean_absolute_difference_as_percent_of_the_mean_size": 0.0, "mean_absolute_difference_in_changes_between_members_as_percent_of_their_mean_size": 1.6}}}, {"quantity": "shift from free SiH2(NEt2)2's C bonded to 2 H, N and C, in eV", "methods_and_checks": ["Plane-wave PAW DFT in VASP 6.6.1, as the difference of total energies with and without a core hole, corrected on a surface for the hole's periodic images. Each functional takes the same structure, which r²SCAN+rVV10 in our DFT code relaxed, mostly from a learned potential's proposal. Each element's binding energies are tied to one measured line, so the functionals' agreement on their size shows little, and it's their changes between members that test them. The runs have a frozen core, and on our test molecules r²SCAN's 2p shifts of Al, Si, P and S were on average 6 to 7% larger than all-electron PySCF's, by up to 0.6 eV, and some metals' were off by as large a share or more. A small shift whose initial- and final-state parts nearly cancel can be off by a larger one. A member with unlike atoms of an element gives the sort that its note names. Unless the quantity names an element, that atom can be of another element from one member to the next, as the one that binds comes first. Outside metals each face has its own zero, its vacuum level, so a change of binding energy between faces includes that of their potentials, and spectra wouldn't show it as it stands. Members can differ in their site and coverage, and their own records have the known errors."], "members": [{"member": "bare monoclinic ZrO₂(-111)", "note": "1s of C in SiH2(NEt2)2, bonded to 2 H, N and C; counted from free SiH2(NEt2)2's C bonded to 2 H, N and C; its sort is unchecked against measurements", "r²SCAN": -0.62, "HSE06": -0.6, "PBEsol": -0.63}, {"member": "hydroxylated monoclinic ZrO₂(-111), with 4.5 bridging OH per nm²", "note": "1s of C in SiH2(NEt2)2, bonded to 2 H, N and C; counted from free SiH2(NEt2)2's C bonded to 2 H, N and C; its sort is unchecked against measurements", "r²SCAN": -1.23, "HSE06": -1.22, "PBEsol": -1.23}], "agreement": {"margin": 0.1, "all methods": {"on_each_member's_sign": {"agree": 2, "disagree": 0}, "on_each_pair's_order": {"agree": 1, "disagree": 0}}, "HSE06 against r²SCAN": {"on_each_member's_sign": {"agree": 2, "disagree": 0}, "on_each_pair's_order": {"agree": 1, "disagree": 0}, "mean_difference": 0.015, "mean_absolute_difference_as_percent_of_the_mean_size": 1.6, "mean_absolute_difference_in_changes_between_members_as_percent_of_their_mean_size": 1.6}, "PBEsol against r²SCAN": {"on_each_member's_sign": {"agree": 2, "disagree": 0}, "on_each_pair's_order": {"agree": 1, "disagree": 0}, "mean_difference": -0.005, "mean_absolute_difference_as_percent_of_the_mean_size": 0.5, "mean_absolute_difference_in_changes_between_members_as_percent_of_their_mean_size": 1.6}}}, {"quantity": "shift from free SiH2(NEt2)2's C bonded to 3 H and C, in eV", "methods_and_checks": ["Plane-wave PAW DFT in VASP 6.6.1, as the difference of total energies with and without a core hole, corrected on a surface for the hole's periodic images. Each functional takes the same structure, which r²SCAN+rVV10 in our DFT code relaxed, mostly from a learned potential's proposal. Each element's binding energies are tied to one measured line, so the functionals' agreement on their size shows little, and it's their changes between members that test them. The runs have a frozen core, and on our test molecules r²SCAN's 2p shifts of Al, Si, P and S were on average 6 to 7% larger than all-electron PySCF's, by up to 0.6 eV, and some metals' were off by as large a share or more. A small shift whose initial- and final-state parts nearly cancel can be off by a larger one. A member with unlike atoms of an element gives the sort that its note names. Unless the quantity names an element, that atom can be of another element from one member to the next, as the one that binds comes first. Outside metals each face has its own zero, its vacuum level, so a change of binding energy between faces includes that of their potentials, and spectra wouldn't show it as it stands. Members can differ in their site and coverage, and their own records have the known errors."], "members": [{"member": "bare monoclinic ZrO₂(-111)", "note": "1s of C in SiH2(NEt2)2, bonded to 3 H and C; counted from free SiH2(NEt2)2's C bonded to 3 H and C; its sort is unchecked against measurements", "r²SCAN": -0.45, "HSE06": -0.43, "PBEsol": -0.48}, {"member": "hydroxylated monoclinic ZrO₂(-111), with 4.5 bridging OH per nm²", "note": "1s of C in SiH2(NEt2)2, bonded to 3 H and C; counted from free SiH2(NEt2)2's C bonded to 3 H and C; its sort is unchecked against measurements", "r²SCAN": -0.63, "HSE06": -0.62, "PBEsol": -0.64}], "agreement": {"margin": 0.1, "all methods": {"on_each_member's_sign": {"agree": 2, "disagree": 0}, "on_each_pair's_order": {"agree": 1, "disagree": 0}}, "HSE06 against r²SCAN": {"on_each_member's_sign": {"agree": 2, "disagree": 0}, "on_each_pair's_order": {"agree": 1, "disagree": 0}, "mean_difference": 0.015, "mean_absolute_difference_as_percent_of_the_mean_size": 2.8, "mean_absolute_difference_in_changes_between_members_as_percent_of_their_mean_size": 5.6}, "PBEsol against r²SCAN": {"on_each_member's_sign": {"agree": 2, "disagree": 0}, "on_each_pair's_order": {"agree": 1, "disagree": 0}, "mean_difference": -0.02, "mean_absolute_difference_as_percent_of_the_mean_size": 3.7, "mean_absolute_difference_in_changes_between_members_as_percent_of_their_mean_size": 11.1}}}, {"quantity": "shift from the substrate's own line, of a surface atom that the species has changed, in eV", "methods_and_checks": ["Plane-wave PAW DFT in VASP 6.6.1, as the difference of total energies with and without a core hole, corrected on a surface for the hole's periodic images. Each functional takes the same structure, which r²SCAN+rVV10 in our DFT code relaxed, mostly from a learned potential's proposal. Each element's binding energies are tied to one measured line, so the functionals' agreement on their size shows little, and it's their changes between members that test them. The runs have a frozen core, and on our test molecules r²SCAN's 2p shifts of Al, Si, P and S were on average 6 to 7% larger than all-electron PySCF's, by up to 0.6 eV, and some metals' were off by as large a share or more. A small shift whose initial- and final-state parts nearly cancel can be off by a larger one. A member with unlike atoms of an element gives the sort that its note names. Unless the quantity names an element, that atom can be of another element from one member to the next, as the one that binds comes first. Outside metals each face has its own zero, its vacuum level, so a change of binding energy between faces includes that of their potentials, and spectra wouldn't show it as it stands. Members can differ in their site and coverage, and their own records have the known errors."], "members": [{"member": "bare monoclinic ZrO₂(-111)", "note": "3d5/2 of surface Zr bonded to 6 O, and to N of the species; its sort is unchecked against measurements", "r²SCAN": 0.15, "HSE06": 0.2, "PBEsol": 0.12}, {"member": "hydroxylated monoclinic ZrO₂(-111), with 4.5 bridging OH per nm²", "note": "3d5/2 of surface Zr bonded to 6 O, and to N of the species; its sort is unchecked against measurements", "r²SCAN": -0.2, "HSE06": -0.19, "PBEsol": -0.18}], "agreement": {"margin": 0.1, "all methods": {"on_each_member's_sign": {"agree": 2, "disagree": 0}, "on_each_pair's_order": {"agree": 1, "disagree": 0}}, "HSE06 against r²SCAN": {"on_each_member's_sign": {"agree": 2, "disagree": 0}, "on_each_pair's_order": {"agree": 1, "disagree": 0}, "mean_difference": 0.03, "mean_absolute_difference_as_percent_of_the_mean_size": 17.1, "mean_absolute_difference_in_changes_between_members_as_percent_of_their_mean_size": 11.4}, "PBEsol against r²SCAN": {"on_each_member's_sign": {"agree": 2, "disagree": 0}, "on_each_pair's_order": {"agree": 1, "disagree": 0}, "mean_difference": -0.005, "mean_absolute_difference_as_percent_of_the_mean_size": 14.3, "mean_absolute_difference_in_changes_between_members_as_percent_of_their_mean_size": 14.3}}}]}